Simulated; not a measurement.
{"material": "amorphous La₀.₆Al₀.₄O₁.₅ on GaN", "family": "amorphous insulators on GaN and silicon carbide", "design": {"channel": "GaN", "host": "La", "guest": "Al", "share": 0.4, "nitrogen": 0}, "what": "one cell of amorphous La₀.₆Al₀.₄O₁.₅", "formula": "Al16La24O60", "method": "Quenched from the melt with the learned potential PET-MAD, which also gave the vibrations, and relaxed with its cell in r²SCAN (our DFT code). The gap with vibrations is from one snapshot, so its difference from the gap at rest is noisy. A gap is at Γ. It passes over one filled level for every 20 anions, and up to as many empty ones that are spread over fewer than ten atoms. The optical permittivity is from r²SCAN in VASP.", "check_against_measurements": {"summary": "Barriers for holes were compared with 18 photoemission values from three groups, mostly of simple oxides on GaN. A change of insulator within one group's values was 0.63 eV off, against 1.03 eV for predicting no change, but among the metal oxides alone it was hardly better than predicting no change. Barriers for electrons failed the same check (1.6 eV off, no better than no change), and oxynitrides, the interface's own dipole and the other properties are unchecked.", "properties": {"barrier for holes": {"bar": "missed, with an error in a change of 0.63 eV, where 0.5 was allowed and predicting no change gives 1.03", "least_change_taken_as_resolved": "0.65 eV"}}, "failed": {"barrier for electrons": "an error in a change of 1.63 eV, against a bar of 0.50 and 1.60 for predicting no change"}}, "known_limit": "Against 12 measured cases on GaN and SiC, ten of this method's conduction edges were within about 0.8 eV, as often high as low. MgO's was about 3 eV too low, and that of an oxide of Al and Ti 1.5 eV too high. So a change in the barrier for electrons between insulators was no better than predicting none.", "caveats": ["By our own rule, a cell is partly crystallised if its cations' strongest Bragg peak is over half a perfect crystal's. Glassy ones have 0.15 to 0.4 of it, and some lie between.", "The hybrid's gaps of these glasses can miss those of real films by about 2 eV either way. Silica's is 9.9 eV against a measured 8.9 (Afanas'ev and Stesmans, 2000), and MgO's barriers on GaN are 2.3 eV for holes and 0.1 for electrons, against a measured 1.2 and 2.8 (Supardan and colleagues, 2019)."], "quench_ps": 14.1, "partly_crystallised": false, "density_g_cm3": 5.048, "optical_permittivity_zz": 3.596, "gap_ev": {"r2scan": 4.144, "hse06": 5.16, "dielectric_dependent_pbe0": 6.144, "dielectric_dependent_pbe0_with_vibrations": 5.96}, "cations": {"Al": {"anions_around": 4.188, "median_bond_angstrom": 1.777}, "La": {"anions_around": 6.708, "median_bond_angstrom": 2.468}}, "largest_force_left_ev_angstrom": 0.054, "structure_from_learned_potential": {"lattice_angstrom": [[11.591, 0.0, 0.0], [0.0, 11.591, 0.0], [0.0, 0.0, 11.591]], "sites_fractional": [["O", 0.0872, 0.7854, 0.7721], ["Al", 0.705, 0.1796, 0.1394], ["La", 0.5435, 0.7268, 0.796], ["O", 0.0386, 0.9133, 0.3629], ["Al", 1.0, 0.7714, 0.317], ["O", 0.6506, 0.084, 0.2407], ["La", 0.3613, 0.5107, 0.8974], ["Al", 0.5884, 0.499, 0.6431], ["O", 0.3608, 0.0407, 0.3354], ["La", 0.186, 0.2214, 0.0798], ["La", 0.6906, 0.0488, 0.6241], ["O", 0.6654, 0.8498, 0.6935], ["O", 0.726, 0.5786, 0.3052], ["O", 0.7744, 0.4811, 0.9876], ["O", 0.7191, 0.2458, 0.5361], ["La", 0.9054, 0.3624, 0.0957], ["O", 0.4924, 0.4483, 0.2661], ["O", 0.0655, 0.2041, 0.9213], ["La", 0.0586, 0.6449, 0.6173], ["O", 0.0539, 0.2897, 0.2267], ["O", 0.6108, 0.1809, 0.7613], ["Al", 0.2435, 0.6572, 0.1746], ["O", 0.3533, 0.2341, 0.223], ["O", 0.3721, 0.9296, 0.5349], ["O", 0.8496, 0.1552, 0.1057], ["O", 0.3339, 0.0879, 0.0107], ["O", 0.4077, 0.9899, 0.8145], ["O", 0.7113, 0.3173, 0.2055], ["O", 0.5813, 0.0526, 0.458], ["La", 0.9854, 0.1164, 0.3046], ["La", 0.4392, 0.1946, 0.8615], ["La", 0.5994, 0.2749, 0.3964], ["O", 0.8666, 0.9998, 0.7338], ["O", 0.9273, 0.5269, 0.209], ["O", 0.8729, 0.7587, 0.611], ["O", 0.2857, 0.3593, 0.3771], ["La", 0.0566, 0.8747, 0.0764], ["O", 0.3691, 0.3923, 0.0659], ["Al", 0.3496, 0.9469, 0.9476], ["La", 0.0932, 0.3622, 0.8061], ["O", 0.6603, 0.7831, 0.4456], ["O", 0.8977, 0.9172, 0.9762], ["O", 0.5364, 0.4372, 0.5148], ["La", 0.8755, 0.8005, 0.8172], ["Al", 0.3524, 0.3999, 0.2269], ["O", 0.4642, 0.5332, 0.7229], ["La", 0.7228, 0.9103, 0.3172], ["La", 0.5567, 0.6228, 0.3729], ["Al", 0.0786, 0.5789, 0.9734], ["O", 0.1522, 0.812, 0.5419], ["La", 0.58, 0.4167, 0.0803], ["La", 0.2421, 0.875, 0.3808], ["O", 0.1675, 0.1494, 0.4109], ["Al", 0.7213, 0.7583, 0.5823], ["O", 0.1343, 0.7405, 0.2444], ["O", 0.2009, 0.5414, 0.523], ["La", 0.3287, 0.4051, 0.5802], ["La", 0.4651, 0.0608, 0.1619], ["O", 0.736, 0.6584, 0.8519], ["O", 0.3736, 0.727, 0.2114], ["O", 0.1561, 0.5767, 0.8363], ["O", 0.2144, 0.8798, 0.9356], ["La", 0.2588, 0.9137, 0.6955], ["Al", 0.6716, 0.3083, 0.8148], ["O", 0.8181, 0.9838, 0.466], ["O", 0.3987, 0.1974, 0.4917], ["Al", 0.435, 0.0483, 0.4709], ["O", 0.9271, 0.5011, 0.7552], ["La", 0.8945, 0.1058, 0.905], ["Al", 0.795, 0.5161, 0.8344], ["La", 0.106, 0.4508, 0.3568], ["Al", 0.303, 0.2018, 0.3664], ["Al", 0.1125, 0.1795, 0.5509], ["Al", 0.4859, 0.7476, 0.1058], ["O", 0.2446, 0.5152, 0.2212], ["O", 0.8176, 0.2844, 0.8496], ["O", 0.6133, 0.761, 0.1886], ["O", 0.4516, 0.8811, 0.0386], ["Al", 0.8668, 0.5514, 0.3476], ["O", 0.6408, 0.633, 0.6073], ["O", 0.2004, 0.6651, 0.0258], ["La", 0.7919, 0.6628, 0.1024], ["O", 0.9045, 0.4373, 0.4389], ["O", 0.9662, 0.678, 0.9866], ["O", 0.1435, 0.0668, 0.6449], ["O", 0.5843, 0.188, 0.0449], ["Al", 0.2003, 0.7339, 0.8697], ["O", 0.1215, 0.3216, 0.6022], ["O", 0.074, 0.4329, 0.0027], ["O", 0.9654, 0.1644, 0.5158], ["O", 0.9667, 0.655, 0.4056], ["La", 0.9782, 0.9476, 0.5703], ["O", 0.8916, 0.8011, 0.2153], ["O", 0.1036, 0.0524, 0.1545], ["La", 0.8745, 0.3344, 0.5983], ["O", 0.3392, 0.7304, 0.8086], ["O", 0.2975, 0.3422, 0.7939], ["O", 0.5503, 0.3662, 0.8895], ["O", 0.7008, 0.4351, 0.7272], ["O", 0.504, 0.6351, 0.0024]]}, "structure_after_r2scan": {"lattice_angstrom": [[11.537, 0.294, 0.016], [0.294, 11.456, -0.221], [0.016, -0.221, 11.773]], "sites_fractional": [["O", 0.0924, 0.7757, 0.7565], ["Al", 0.7164, 0.1723, 0.1501], ["La", 0.5438, 0.7736, 0.8287], ["O", 0.0329, 0.924, 0.363], ["Al", 0.9996, 0.7814, 0.3134], ["O", 0.6497, 0.0965, 0.2563], ["La", 0.368, 0.5056, 0.8963], ["Al", 0.5699, 0.5201, 0.6441], ["O", 0.3859, 0.0352, 0.3239], ["La", 0.1849, 0.2146, 0.0784], ["La", 0.702, 0.0704, 0.631], ["O", 0.6647, 0.876, 0.7117], ["O", 0.7248, 0.5901, 0.2864], ["O", 0.7814, 0.4687, 0.9787], ["O", 0.7248, 0.2545, 0.5191], ["La", 0.9121, 0.3637, 0.1042], ["O", 0.4968, 0.4423, 0.2662], ["O", 0.0294, 0.2178, 0.9393], ["La", 0.0463, 0.6423, 0.5998], ["O", 0.0606, 0.2905, 0.2318], ["O", 0.556, 0.211, 0.7126], ["Al", 0.2505, 0.6594, 0.1777], ["O", 0.3585, 0.2259, 0.2123], ["O", 0.3708, 0.9294, 0.5202], ["O", 0.8649, 0.1479, 0.1268], ["O", 0.3331, 0.0811, 0.0062], ["O", 0.4104, 0.9622, 0.8157], ["O", 0.714, 0.3188, 0.2024], ["O", 0.5917, 0.0275, 0.4734], ["La", 0.9867, 0.1208, 0.3066], ["La", 0.4395, 0.1903, 0.8668], ["La", 0.5978, 0.2862, 0.3871], ["O", 0.8792, 0.9965, 0.7425], ["O", 0.9356, 0.5325, 0.2133], ["O", 0.8543, 0.7443, 0.6233], ["O", 0.2908, 0.3554, 0.3683], ["La", 0.0499, 0.8799, 0.0777], ["O", 0.3841, 0.3871, 0.0654], ["Al", 0.3361, 0.9386, 0.9433], ["La", 0.089, 0.362, 0.8156], ["O", 0.6563, 0.7656, 0.4618], ["O", 0.8909, 0.926, 0.9756], ["O", 0.5539, 0.4722, 0.5015], ["La", 0.8823, 0.801, 0.8192], ["Al", 0.3594, 0.3937, 0.2212], ["O", 0.4395, 0.4886, 0.7077], ["La", 0.7125, 0.91, 0.3424], ["La", 0.5486, 0.6242, 0.367], ["Al", 0.0899, 0.581, 0.9869], ["O", 0.1558, 0.8035, 0.5261], ["La", 0.5886, 0.4229, 0.0781], ["La", 0.2379, 0.8971, 0.3693], ["O", 0.1845, 0.1381, 0.4105], ["Al", 0.701, 0.7648, 0.6042], ["O", 0.1356, 0.746, 0.2438], ["O", 0.1872, 0.5227, 0.5238], ["La", 0.3244, 0.3853, 0.5786], ["La", 0.482, 0.0486, 0.1484], ["O", 0.7392, 0.6716, 0.8753], ["O", 0.3789, 0.7279, 0.2198], ["O", 0.158, 0.5713, 0.847], ["O", 0.2012, 0.8767, 0.9301], ["La", 0.2686, 0.8888, 0.6777], ["Al", 0.6449, 0.3161, 0.7764], ["O", 0.821, 0.9818, 0.4804], ["O", 0.4111, 0.1972, 0.4773], ["Al", 0.4458, 0.0424, 0.4655], ["O", 0.9184, 0.4913, 0.7598], ["La", 0.8656, 0.113, 0.909], ["Al", 0.7861, 0.5233, 0.8369], ["La", 0.1097, 0.4593, 0.3465], ["Al", 0.3131, 0.1958, 0.355], ["Al", 0.1234, 0.1687, 0.5496], ["Al", 0.4863, 0.7485, 0.1129], ["O", 0.2534, 0.5171, 0.2214], ["O", 0.7816, 0.2409, 0.7729], ["O", 0.6105, 0.7958, 0.1839], ["O", 0.4418, 0.8669, 0.0282], ["Al", 0.8634, 0.5659, 0.3457], ["O", 0.5995, 0.6662, 0.6565], ["O", 0.2122, 0.6643, 0.0318], ["La", 0.7919, 0.6757, 0.0997], ["O", 0.906, 0.4596, 0.444], ["O", 0.9747, 0.6858, 0.9925], ["O", 0.1527, 0.0496, 0.6343], ["O", 0.6189, 0.1549, 0.0345], ["Al", 0.1985, 0.7281, 0.8624], ["O", 0.1353, 0.3053, 0.618], ["O", 0.081, 0.4354, 0.0149], ["O", 0.9757, 0.1648, 0.5134], ["O", 0.9588, 0.674, 0.4025], ["La", 0.9834, 0.9437, 0.5747], ["O", 0.8892, 0.8116, 0.2143], ["O", 0.1221, 0.0462, 0.1655], ["La", 0.8743, 0.3405, 0.5934], ["O", 0.3442, 0.7184, 0.8138], ["O", 0.289, 0.3241, 0.8273], ["O", 0.5534, 0.3594, 0.8918], ["O", 0.6866, 0.4552, 0.7282], ["O", 0.5183, 0.6252, 0.0219]]}, "run_times": ["r²SCAN and HSE06 on the channel's crystal in our DFT code (4 atoms): 11 s on 16 vCPUs (Intel Xeon).", "melt, quench and vibrations of the glass with PET-MAD, 6 runs (100 atoms): 806 to 864 s each on 4 vCPUs (Intel Xeon).", "r²SCAN relaxation of the glass in our DFT code, 6 runs (100 atoms): 93 to 363 s each on 16 vCPUs (AMD EPYC, Intel Xeon).", "levels of the glass in our DFT code, once with HSE06 and twice with dielectric-dependent PBE0, 6 runs (100 atoms): 216 to 385 s each on 16 vCPUs (AMD EPYC).", "melt and quench of the insulator on the channel with PET-MAD, 10 runs (282 atoms): 1,189 to 6,987 s each on 16 vCPUs (AMD EPYC).", "r²SCAN relaxation of the stack in our DFT code, 10 runs (372 atoms): 440 to 746 s each on 16 vCPUs (AMD EPYC, Intel Xeon)."]}